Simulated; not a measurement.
{"step": "Rh(EtCp)(cod)* → Rh(cyclo[C(CHCH3)CHCHCHCH])(cod)* + H*", "covered_by": "O*, 12 in the cell, or 7.6 a nm²", "abbreviations": {"EtCp": "ethylcyclopentadienyl, C7H9", "cod": "1,5-cyclooctadiene, C8H12"}, "face": "Rh(111)", "about": "Part of a network of reactions for the thermal atomic layer deposition of Rh on itself. The slab was cut from the crystal at rev-vdW-DF2's lattice (a = 3.811 Å), and is 6.6 Å thick, with its lowest 50% of atoms held. In rev-vdW-DF2's tests of this slab with Cl, CO and an adatom, a finer k-mesh than the energies' moved an energy of adsorption by up to 0.01 eV (0.6%), a wider cell (where the site was the same) by 0.04 eV (2.1%), and more held layers by 0.06 eV (3.0%), where the percentages are of those energies' mean size. The clean slab has no moment in rev-vdW-DF2, but r²SCAN+rVV10 has a magnetic state that is 3 meV an atom lower, which isn't used.", "method": "Plane-wave PAW DFT in our DFT code. rev-vdW-DF2 made the structures and vibrations, from starts that learned potentials proposed, and r²SCAN+rVV10, optB88-vdW and RPBE are single points on those structures. optB88-vdW is close kin to rev-vdW-DF2, so their agreement shows little. RPBE has no dispersion, so it binds large fragments too weakly, to the slab and to each other. A star marks what is adsorbed. Energies are electronic, with no zero-point energy unless they say so. PET-MAD ran with D3 dispersion. The slab is Rh100, with its lowest 50 atoms held, in a cell of 1.57 nm² by 27.5 Å, with a dipole correction. Its k-mesh is 2×2 shifted for structures and 3×3 for energies, which are extrapolated from a Gaussian smearing of 0.2 eV. Each energy had a search for lower electronic states. rev-vdW-DF2's also tested for a magnet, and the other methods have spin only where it found one. In a bond or a structure the slab's atoms are marked (s) and the layer's (l), and z is from the slab's highest atom under the layer alone. Atoms count as bonded within 1.22 times the sum of their covalent radii plus 0.1 Å, and hollows of different stacking aren't told apart. Wavenumbers are with the slab held still, so by the reduced mass the stretch of a bond to one of its atoms is too low, by up to about half where that atom is much the lighter. The layer is held still too, so the stretch of a heavy atom's bond to one of its light atoms can be several times too low. The layer's copies are spectators, and whatever the equation names is added to them. Every structure has that same count, which stay whole on the slab but are arranged anew, and its energy is taken against the layer alone, as its own search arranged it, which needn't be the lowest way. What is added can squeeze the spectators into the rest of a small cell, which can cost more than on a wide face at this coverage. Only a metal atom that is added, bare or in a complex, may bond to spectators, and not if one of its ligands is their like. Any other bond to one counts as another species, and so as another step. Whether such a layer would form, or last at a process's temperature, isn't tested here. Each reactant and product is at its lowest found, in a cell of its own with the whole layer. But Rh(EtCp)(cod)* was sought by landing the free molecule, so a lower form may lie behind a barrier. A path may pass through such a form, and the values still count from the given one.", "the_layer_alone_in_rev-vdW-DF2": {"copies_by_their_bonds": {"O to 3 Rh": 12}}, "search": "The learned potential PET-MAD began 18 scans and 40 guesses with the bonds half made, tried tops in 64 further arrangements of the spectators, and refined the lowest. DFT tried 3 of its lowest paths, and a lower one may exist. Moves between sites, of the spectators too, are taken to be faster than the step.", "known_errors": ["Against 15 barriers of small molecules on Ru, Rh, Ir and NiAl, derived from measurements (three are those of functionals that match molecular beams, one of them RPBE), the mean absolute error was 0.41 eV (46% of the mean size) in rev-vdW-DF2, 0.50 (55%) in r²SCAN+rVV10, 0.35 (39%) in optB88-vdW and 0.16 (18%) in RPBE. On average rev-vdW-DF2 put the 7 from the gas 0.56 eV (77%) too low, the 5 splittings on the surface 0.29 eV (31%) too low and the 3 recombinations 0.28 eV (22%) too high. In rev-vdW-DF2, 29 differences between them of over 0.2 eV (0.87 on average) were 58% off, and 86% had the right sign. So rev-vdW-DF2 missed our pass mark (0.2 eV and 25%, with differences under 50% off and 85% right in sign). RPBE met it. Trends between faces are barely tested. No measured case had a halogen, a precursor or a large ligand, or was on Mo or a silicide.", "In all 26 whole reactions that were checked against tabulated enthalpies (of metal halides, carbonyls and RuO₄), all four methods put the way from the gaseous precursor to the film too far uphill, by a mean 1.6 to 1.9 eV a molecule (47% to 57% of the mean size). Their spread doesn't show this error, and how it's shared among the steps is unknown.", "That check is of clean faces. Among spectators only two values were checked, water's binding among O on Ru and CO's barrier to burning among O on Rh (with 0.44 of a layer, against the measured 0.5), and the mean absolute error was 0.18 eV (20% of the mean size) in rev-vdW-DF2, 0.33 (37%) in r²SCAN+rVV10, 0.18 (21%) in optB88-vdW and 0.27 (30%) in RPBE. These are too few for a pass.", "A lower arrangement may exist. A fragment that is no step's reactant has seldom had such a start.", "Of 161 random states and tops on covered faces, a search twice as long from another seed found one lower by over 0.1 eV for 29 (18%), by 1.12 eV at most, and only a higher one for 25. It found one for 1 of the 2 that had none.", "In 14 random cases with no spin in the narrower cells, VASP's r²SCAN+rVV10 gave the saddles' heights over their two ends within 0.008 eV of this program's on average (1.0% of their mean size), and 0.04 eV at worst."], "outcome": "The top is a saddle that was converged on DFT's forces, with a negative curvature along its mode. DFT relaxations from its two sides gave the structures before and after it. Those could stop at 0.05 eV/Å, so either may be a shelf and no true minimum.", "top_above_the_reactants_eV": {"covered": {"rev-vdW-DF2": 0.79, "r²SCAN+rVV10": 0.41, "optB88-vdW": 1.13, "RPBE": 2.0, "range": "1.59 eV, 147% of their mean size (0.72 eV without RPBE)"}, "clean": {"rev-vdW-DF2": 0.33, "r²SCAN+rVV10": 0.25, "optB88-vdW": 0.48, "RPBE": 0.69}}, "top_above_the_free_molecule_eV": {"covered": {"r²SCAN+rVV10": -1.15, "optB88-vdW": -0.53, "RPBE": 2.1, "signs": "differ, but only by RPBE's"}, "clean": {"rev-vdW-DF2": -1.23, "r²SCAN+rVV10": -1.71, "optB88-vdW": -1.15, "RPBE": 1.07}}, "rise_of_the_top_from_the_clean_face_eV": {"optB88-vdW": 0.61, "RPBE": 1.03, "signs": "agree"}, "rates": {"about": "By transition-state theory, at kT/h over the highest in free energy of the top and the two sides, with no tunnelling, diffusion or count of equivalent paths. Where two fragments meet, a constant is per site, and is to be multiplied by both coverages. The adsorbate's atoms vibrate harmonically on a rigid slab, with imaginary modes and those under 50 cm⁻¹ raised to that, which understates the entropy of what is loosely bound. They leave out the layer's own vibrations and the entropy of its arrangements. The products apart have no energy here, so no rise to them is counted.", "°C": [200, 300, 400], "forward": {"rev-vdW-DF2_zero_point_change_to_the_top_eV": -0.2, "rev-vdW-DF2_prefactor_over_the_top_at_300_°C_per_s": "5.6e+11", "log10_rate_constant_per_s": {"rev-vdW-DF2": [5.4, 6.6, 7.4], "r²SCAN+rVV10": [9.5, 9.9, 10.2], "optB88-vdW": [1.8, 3.6, 4.9], "RPBE": [-7.4, -4.0, -1.6], "range": [16.9, 13.9, 11.8], "range_without_RPBE": [7.7, 6.3, 5.3]}}, "from_the_gas": {"about": "Of an ideal gas that is trapped at every collision, and then either leaves or takes this step, on 15 sites a nm². It assumes a free way to where the path begins, which may be a ready hole in the layer, so the real chance may be orders of magnitude lower.", "collisions_per_site_and_s_at_10_Pa": [4600.0, 4200.0, 3900.0], "log10_chance_per_collision_if_the_way_in_is_free": {"rev-vdW-DF2": [0.0, -0.2, -0.6], "r²SCAN+rVV10": [0.0, 0.0, 0.0], "optB88-vdW": [0.0, -0.3, -0.7], "RPBE": [-26.8, -23.0, -20.3], "range": [26.8, 23.0, 20.3], "range_without_RPBE": [0.0, 0.3, 0.7]}}}, "in_rev-vdW-DF2": {"apart": {"Rh(EtCp)(cod)*": "it lies clear of the slab"}, "along_the_path": {"before": {"eV_against_the_top_on_the_structures_mesh": -0.42, "parting_C6–H8_Å": 1.13, "bonded": "C to 1 Rh (×3)"}, "top": {"eV_against_the_top_on_the_structures_mesh": 0.0, "parting_C6–H8_Å": 1.5, "bonded": "C to 1 Rh (×4); H to 1 Rh"}, "after": {"eV_against_the_top_on_the_structures_mesh": -0.42, "parting_C6–H8_Å": 2.3, "bonded": "C to 1 Rh (×4); H to 3 Rh"}}, "at_the_top": {"bonds_to_the_slab_Å": {"C6–Rh(s)": [2.32], "H8–Rh(s)": [1.66], "C10–Rh(s)": [2.25], "C14–Rh(s)": [2.31], "C16–Rh(s)": [2.26]}, "own_bonds_Å": {"C2–C6": 1.52, "Rh1–C9": 2.41, "C6–C9": 1.47, "Rh1–C10": 2.45, "C9–C10": 1.46, "Rh1–C12": 2.21, "C10–C12": 1.46, "Rh1–C14": 2.3, "C12–C14": 1.45, "Rh1–C16": 2.32, "C9–C16": 1.47, "C14–C16": 1.48, "Rh1–C18": 2.14, "Rh1–C20": 2.12, "C18–C20": 1.42, "C20–C22": 1.51, "C22–C25": 1.54, "Rh1–C28": 2.14, "C25–C28": 1.52, "Rh1–C30": 2.13, "C28–C30": 1.42, "C30–C32": 1.51, "C18–C35": 1.52, "C32–C35": 1.54}, "bader_charge_e": 0.43, "bader_charges_e": {"Rh1": 0.47, "C2": 0.02, "C6": -0.06, "C9": -0.08, "C10": -0.12, "C12": -0.14, "C14": -0.14, "C16": -0.18, "C18": -0.08, "C20": -0.07, "C22": 0.06, "C25": 0.05, "C28": -0.08, "C30": -0.08, "C32": 0.06, "C35": 0.05}, "work_function_eV": {"the_layer_alone": 6.37, "with_it": 4.29}, "wavenumbers_cm-1": "868i 28 37 45 62 77 82 95 121 151 168 177 208 225 237 246 255 265 285 310 331 370 372 400 425 437 467 486 505 515 553 568 613 674 678 759 763 768 782 794 811 823 829 856 858 861 878 906 944 946 955 962 968 973 982 993 1014 1021 1038 1059 1072 1109 1144 1151 1159 1170 1193 1202 1215 1224 1246 1283 1288 1292 1293 1317 1321 1336 1354 1356 1362 1384 1418 1424 1428 1440 1446 1452 1457 1468 1737 2900 2902 2933 2936 2952 2959 2963 2968 2990 2997 3007 3008 3015 3027 3030 3039 3073 3083 3103 3129", "to_the_nearest_spectators_Å": ["H13–O(l) 2.29", "H15–O(l) 2.36", "H4–O(l) 2.38"], "structure_Å": "Rh1 0.00 0.00 4.10; C2 -2.67 2.54 3.02; H3 -2.37 2.39 4.07; H4 -3.71 2.89 2.99; H5 -2.04 3.34 2.60; C6 -2.52 1.23 2.27; H7 -3.18 0.45 2.69; H8 -3.59 1.22 1.22; C9 -1.17 0.68 2.10; C10 0.08 1.43 2.11; H11 0.16 2.47 2.42; C12 1.16 0.47 2.28; H13 2.21 0.72 2.42; C14 0.64 -0.87 2.06; H15 1.16 -1.80 2.31; C16 -0.83 -0.75 2.06; H17 -1.52 -1.56 2.30; C18 1.09 0.96 5.66; H19 1.55 1.85 5.21; C20 1.69 -0.28 5.35; H21 2.58 -0.26 4.72; C22 1.52 -1.55 6.16; H23 1.87 -2.39 5.53; H24 2.18 -1.54 7.04; C25 0.06 -1.82 6.56; H26 -0.09 -2.90 6.69; H27 -0.17 -1.36 7.54; C28 -0.92 -1.29 5.52; H29 -1.45 -2.06 4.95; C30 -1.53 -0.01 5.59; H31 -2.50 0.10 5.08; C32 -1.25 1.02 6.65; H33 -1.68 1.98 6.32; H34 -1.77 0.77 7.59; C35 0.26 1.22 6.91; H36 0.61 0.56 7.72; H37 0.44 2.25 7.26; Rh(s) -2.54 1.51 -0.04; Rh(s) 0.11 1.56 -0.13; Rh(s) 1.41 -0.79 -0.11; Rh(s) -1.24 -0.82 -0.17; O(l) 4.12 0.64 1.15; O(l) 1.50 -3.82 1.15; O(l) -5.19 3.14 1.15"}}, "notes": ["Rh(EtCp)(cod)* is bound differently on the clean face (C to 1 Rh (×2)), so the two faces' values are of unlike states.", "In RPBE the reactant lies above the free molecule at this structure, so barriers and rates from that state mean little there."], "doubts": ["The barrier to getting through the layer from the gas has no estimate here, and may be what limits this step.", "Some of these results are doubtful; see the notes after them."], "notes_on_the_results": {"doubts": ["Rh(EtCp)(cod)* has no bond to the surface, but a Bader charge of +0.60 e in rev-vdW-DF2. The energy of such a transfer of charge depends on the cell's area, and these functionals tend to overstate it."]}, "run_times": ["a search for a fragment's layers with the learned potential PET-MAD (133 atoms): 1,316 s on 16 vCPUs (AMD EPYC).", "anneals by molecular dynamics, and relaxations with a learned potential, and not DFT (112 atoms): 91 s on one shared H100.", "relaxations with a learned potential, and not DFT (112 atoms): 1 s on one shared H100.", "rev-vdW-DF2 relaxation of a slab in our DFT code, 5 runs (112 atoms): 83 to 113 s each on 16 vCPUs (AMD EPYC).", "rev-vdW-DF2 single point on a slab in our DFT code, with a search for lower electronic states, 4 runs (112 to 149 atoms): 72 to 3,443 s each on 16 vCPUs (AMD EPYC, Intel Xeon).", "a search for a fragment's poses with the learned potential PET-MAD (137 atoms): 1,999 s on 16 vCPUs (Intel Xeon).", "a search for a step's saddles with the learned potential PET-MAD, 2 runs (137 to 149 atoms): 1,419 to 2,669 s each on 16 vCPUs (Intel Xeon).", "a search for a fragment's poses among spectators with the learned potential PET-MAD (149 atoms): 490 s on 16 vCPUs (AMD EPYC).", "rev-vdW-DF2 search for a saddle and its ends in our DFT code, with the learned potential PET-MAD choosing the steps (149 atoms): 3,274 s on 16 vCPUs (AMD EPYC).", "r²SCAN+rVV10 single point on a slab in our DFT code, with a search for lower electronic states, 2 runs (112 to 149 atoms): 408 to 1,301 s each on 16 vCPUs (AMD EPYC, Intel Xeon).", "optB88-vdW single point on a slab in our DFT code, with a search for lower electronic states, 2 runs (112 to 149 atoms): 104 to 399 s each on 16 vCPUs (AMD EPYC, Intel Xeon).", "RPBE single point on a slab in our DFT code, with a search for lower electronic states, 2 runs (112 to 149 atoms): 100 to 117 s each on 16 vCPUs (AMD EPYC).", "rev-vdW-DF2 force constants of an adsorbate by finite differences in our DFT code, 7 runs (149 atoms): 1,718 to 4,283 s each on 16 vCPUs (AMD EPYC, Intel Xeon)."]}